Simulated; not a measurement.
{"formula": "K2AgBi", "space_group": "Cmcm", "property": "Seebeck coefficient against doping and temperature", "of": {"carriers": "holes"}, "method": {"name": "Boltzmann equation at a constant relaxation time, on r²SCAN's bands with spin–orbit coupling and without rVV10", "program": "The DFT code and BoltzTraP2 26.3.1", "known_error": "In our only tests with gaps over 1 eV in r²SCAN, on three oxides and TiCoSb, whose gaps reach 2.2 eV, it fell short of all 14 measured coefficients, typically by a third."}, "notes": ["BoltzTraP2 interpolated the bands from 272 k-points that symmetry leaves distinct, and misses further points near the edges by about 1 meV.", "Each mass is that of one parabolic band with as many holes and the same conductivity or Seebeck coefficient. Those are of the holes alone, and count the undoped crystal's own among them.", "The values without an axis are for grains of all orientations side by side.", "While one sign of carrier conducts, the coefficient depends on how the relaxation time changes with energy, and not on its length. The second set of values has scattering in proportion to the density of states, which in doped crystals missed measurements by more, nearly always falling short, and sometimes had the wrong sign.", "The highest power factor is sought among the dopings of 10¹⁷ to 10²¹ per cm³ that give the coefficient the carriers' own sign, and leave the Fermi level within 0.5 eV of the gap.", "Doping only moves the Fermi level in the static crystal's bands, which is crude at 10²¹ per cm³. Phonon drag and polarons are left out, and whether the crystal can be so doped or so heated isn't calculated.", "The remaining notes are on the crystal's structure and ground state.", "The gap in r²SCAN+rVV10 is typically 20 to 30% too narrow, by our tests.", "With spin–orbit coupling a gap in r²SCAN+rVV10 is usually too narrow, so it needn't be nearer the real one than the gap without."], "caution": "Some of these results are doubtful; see the notes after them.", "structure": {"cell": {"a": 10.543, "b": 8.387, "c": 6.286}, "sites": [["K", "8g", 0.1732, 0.3486, 0.25], ["Ag", "4a", 0, 0, 0], ["Bi", "4c", 0, 0.7271, 0.25]], "relaxed_in": "r²SCAN+rVV10", "starting_structure": "a measured one from the Crystallography Open Database"}, "values": {"net_doping_per_cm3": [1e+18, 1e+19, 1e+20, 1e+21], "seebeck_coefficient_microvolt_per_K": {"300 K": [642, 443, 247, 79], "600 K": [720, 522, 324, 139], "900 K": [516, 563, 369, 177]}, "seebeck_coefficient_with_scattering_by_density_of_states_microvolt_per_K": {"300 K": [611, 412, 217, 30], "600 K": [676, 482, 284, 97], "900 K": [-470, 454, 335, 149]}, "seebeck_coefficient_by_axis_microvolt_per_K": {"a": {"300 K": [664, 466, 268, 98], "600 K": [744, 546, 349, 162], "900 K": [364, 582, 390, 196]}, "b": {"300 K": [638, 440, 243, 69], "600 K": [710, 511, 314, 126], "900 K": [615, 553, 357, 164]}, "c": {"300 K": [643, 444, 249, 91], "600 K": [731, 532, 336, 153], "900 K": [431, 574, 380, 188]}}, "conductivity_over_relaxation_time_1e18_per_ohm_m_s": {"300 K": [0.028, 0.28, 2.7, 20], "600 K": [0.02, 0.2, 1.9, 16], "900 K": [0.018, 0.15, 1.5, 13]}, "conductivity_over_relaxation_time_by_axis_1e18_per_ohm_m_s": {"a": {"300 K": [0.0069, 0.069, 0.69, 6.3], "600 K": [0.0059, 0.059, 0.58, 5.3], "900 K": [0.007, 0.05, 0.49, 4.6]}, "b": {"300 K": [0.051, 0.51, 4.9, 35], "600 K": [0.034, 0.34, 3.3, 26], "900 K": [0.028, 0.25, 2.4, 20]}, "c": {"300 K": [0.026, 0.26, 2.5, 20], "600 K": [0.019, 0.19, 1.9, 16], "900 K": [0.02, 0.15, 1.5, 14]}}, "undoped_seebeck_coefficient_microvolt_per_K": {"600 K": -544, "900 K": -404}, "undoped_seebeck_coefficient_with_scattering_by_density_of_states_microvolt_per_K": {"600 K": -828, "900 K": -542}, "undoped_seebeck_coefficient_by_axis_microvolt_per_K": {"a": {"600 K": -734, "900 K": -524}, "b": {"600 K": -299, "900 K": -207}, "c": {"600 K": -664, "900 K": -492}}, "undoped_conductivity_over_relaxation_time_1e18_per_ohm_m_s": {"600 K": 0.00033, "900 K": 0.017}, "undoped_conductivity_over_relaxation_time_by_axis_1e18_per_ohm_m_s": {"a": {"600 K": 0.00019, "900 K": 0.01}, "b": {"600 K": 0.00036, "900 K": 0.017}, "c": {"600 K": 0.00043, "900 K": 0.025}}, "undoped_carriers_of_each_sign_per_cm3": {"600 K": 3000000000000000.0, "900 K": 2.1e+17}, "fermi_level_below_the_valence_band_top_eV": {"300 K": [-0.14, -0.08, -0.02, 0.08], "600 K": [-0.33, -0.21, -0.09, 0.05], "900 K": [-0.54, -0.37, -0.19, 0.01]}, "conductivity_mass_in_electron_masses": {"300 K": [1.0, 1.0, 1.0, 1.4], "600 K": [1.4, 1.4, 1.5, 1.8], "900 K": [1.9, 1.9, 1.9, 2.2]}, "seebeck_mass_in_electron_masses": {"300 K": [3.2, 3.1, 3.1, 2.7], "600 K": [2.9, 2.9, 2.9, 2.7], "900 K": [2.7, 2.7, 2.7, 2.6]}, "highest_power_factor_over_relaxation_time_1e10_W_per_m_K2_s": {"300 K": 19, "600 K": 32, "900 K": 40}, "doping_at_that_power_factor_per_cm3": {"300 K": 2e+20, "600 K": 6e+20, "900 K": 9e+20}, "seebeck_coefficient_at_that_power_factor_microvolt_per_K": {"300 K": 174, "600 K": 179, "900 K": 186}, "gap_of_these_bands_eV": 1.06}, "ground_state": {"method": "r²SCAN+rVV10", "program": "dft", "energy_above_hull_meV_per_atom": 0, "magnetic_order": "none"}, "notes_on_the_results": {"notes": ["The undoped crystal's own electrons and holes change the coefficient by 10 μV/K or more up to 10¹⁸ per cm³ at 900 K, and the second set's often at heavier doping and lower temperature too. Those values hang on the gap, and on giving electrons and holes the same relaxation time. r²SCAN usually makes a gap too narrow. HSE06 gives these bands a gap of 1.12 eV.", "The bands have a gap of 1.06 eV, against a gap of 1.25 eV without spin–orbit coupling.", "Within 0.3 eV of their top, the valence bands have maxima at a point near k = (0.05, 0.38, 0.37) (4 valleys), at the zone-boundary point k = (1, 0, 0) (one valley, 0.10 eV lower) and at the zone-boundary point k = (1, 0, 0) (one valley, 0.18 eV lower). Here k is in the reciprocal axes of the conventional cell. Valleys with a barrier of under 15 meV between them count as one.", "The undoped values hang on the gap, and the coefficient above all on the assumption that electrons and holes have the same relaxation time. At 600 K they hold only for a perfect crystal, since a real one's defects can outnumber so few carriers. At 600 K the coefficient can be tens of μV/K off, since the sums count no state over 18 kT from the Fermi level. At 300 K the gap is too wide for the sums to give them.", "The remaining notes are on the crystal's structure and ground state.", "The crystal's relaxation began in space group C222_1 with 8 atoms in the primitive cell, and ended within 0.03 Å of the higher symmetry of space group Cmcm."]}, "run_times": {"this_property": ["r²SCAN single point, 2 runs (8 atoms): 7 s (36 k-points) and 12 s (144 k-points) on 4 vCPUs (AMD EPYC).", "r²SCAN single point with band energies, 2 runs (8 atoms, 36 k-points): 9 s (bands at 8 k-points) and 13 s (bands at 55 k-points) on 4 vCPUs (AMD EPYC).", "r²SCAN+SOC single point with band energies, 3 runs (8 atoms, 36 k-points): from 14 s (bands at 32 k-points) to 52 s (bands at 169 k-points) on 16 vCPUs (Intel Xeon), summing to 97 s.", "r²SCAN+SOC single point with band energies (8 atoms, 36 k-points, bands at 6 k-points): 14 s on 4 vCPUs (AMD EPYC).", "BoltzTraP2, band interpolation and Boltzmann transport (8 atoms, 8 bands, 272 irreducible k-points): 8 s on 4 vCPUs (AMD EPYC).", "BoltzTraP2, band interpolation and search for valleys (8 atoms, 8 bands, 272 irreducible k-points): 7 s on 4 vCPUs (AMD EPYC).", "Together these used 31 vCPU-minutes."]}}